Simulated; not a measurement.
{"property": "capture of carriers at a defect's level", "host": "wurtzite GaN", "formula": "GaN", "space_group": "P6_3mc", "defect": "an interstitial Mo", "symbol": "Mo_i", "level": "(+4/+3)", "method": "Every value is calculated by DFT, and not measured, in our plane-wave PAW DFT code. Each is under its method's name: the screened hybrid HSE06; DD-r²SCAN, which is r²SCAN with a share of 1/ε∞ = 0.184 of unscreened exact exchange; the middle-range hybrid HISS; or plain r²SCAN, whose gap is too narrow. The cell has 156 sites, on r²SCAN's lattice, with one mean-value k-point and smooth cutoffs centred on 480 eV (HSE06 and HISS) and 510 eV (DD-r²SCAN and r²SCAN). Each charge's start came from a search of many sites, shapes and spins in r²SCAN and HSE06. HSE06 relaxed those starts. To find two states that a downhill path joins, one charge's structure is then given the other charge and relaxed. Each method relaxed both states at those spins, and followed each along the line through the minima, with closed shells kept unpolarised. Lower electronic states were searched for at both minima's structures, and not at the other points. The points take a looser SCF tolerance than the default, which moved a test's energy by under 0.2 meV. Where the carrier leaves its orbital on the defect, the difference of the two curves is extended as a straight line. Levels have Kumagai and Oba's correction (Phys. Rev. B 89, 195205), and count from that method's own band edges. The ions beyond the cell are added, as a second vibration that a point charge displaces, to the relaxation energies, Huang–Rhys factors, light, barriers and cross-sections. Cross-sections follow Alkauskas, Yan and Van de Walle (Phys. Rev. B 90, 075202), on each method's anharmonic curves. All take HSE06's electron–phonon coupling with the bands within 26 meV of the edge, uncorrected for the cell's charge, and a point charge's Sommerfeld factor at HSE06's harmonic mean mass. That analysis is by our own code. There is no spin–orbit coupling, dispersion term, vibrational entropy or narrowing of the gap by vibrations.", "lab_check": {"result": "This kind missed most of the marks that were set before it was compared with measurements. Only its levels passed. The figures are HSE06's, mostly for Si, Ge and GaN, and no gate oxide or silicon nitride was checked.", "levels": "Passed in HSE06 and DD-r²SCAN, and missed in the other two. 55 of 57 were found, and missed by 0.13 eV on average (10% of the gap), and by up to 0.67. DD-r²SCAN's missed by 0.13, HISS's by 0.18 and r²SCAN's by 0.28. Differences within a host missed by 0.14 eV, which is 90% of their mean size, though those over 0.2 eV had the right sign in 93% of pairs. The only three in oxides (Ga₂O₃ and ZnO) were all about 0.4 eV too shallow (34 to 71% of their depth). HSE06's gaps of GaN and AlN are 8% too narrow, and the other hybrids' 5 to 16% too wide. Oxides' gaps may be further off.", "relaxation_energies": "Missed. 20 were too large by 0.17 eV on average (53% of the measured mean), as an offset and not a factor, and the other hybrids' were larger still. In GaN about 0.07 eV of that comes from how the measured ones are defined. Changes within a host were good to 28%, and those over 0.1 eV had the right sign in 96% of pairs. Ten phonon energies were 37% too low, largely as they leave out the ions beyond the cell.", "light": "Missed. All 16 energies were too low, by 0.45 eV on average (17%; DD-r²SCAN's missed by 12% and HISS's by 11%) and by up to 1.3 in ZnO, though changes over 0.2 eV within a host all had the right sign. Ten widths in GaN were within 11% on average, but their order was unreliable.", "cross_sections": "Missed badly. 30 of 44 got a value. The 16 that release under three times their relaxation energy were off by a median factor of 10, and by up to 10⁵. The other 14 were off by a median factor of about 6,000, and by up to 10¹⁰ or more, nearly all too low, as were all 7 at attractive centres.", "barriers": "Missed. The cross-sections' own had a value for only 11, which missed by 0.02 eV on average, or as much as their size. Of the 16 classical barriers on the curves, 8 were under 0.1 eV, and the rest were 0.12 to 2.3 eV. So a high barrier or a small cross-section here doesn't show that the real capture is slow."}, "known_error": "A random sample, of 69 levels of 25 defects, was repeated in HSE06 in a cell about twice as large, at one k-point. In gaps over 2 eV the levels moved by 0.3% of the gap on average, the relaxation energies by 1.5% of their mean and the barriers by 5% of theirs. In narrower gaps those were 1.3%, 7% and 27%, the last mostly in a few cases. Cross-sections typically moved under twofold, but at worst by over 10⁵ (in Ge). By the later, fuller set of those repeats, about one in nine distances between the minima, and one in seven Huang–Rhys factors, moved by 10% or more. Searching 26 crossings in all coordinates changed their barriers by about 20% of their mean, and lowered 5 by over 0.1 eV. In a small cell, VASP's HSE06 repeated 172 sums of the two relaxation energies to 0.3% of their mean in the wider gaps, and to 0.5% in the narrower. In one more it ended in another electronic state, and was 55% higher. A barrier that rests on an extended curve is rough. Searching 47 defects again, with three times the random moves, found a state that was over 0.1 eV lower at 5 of their 154 stable charges (3%), all in oxides.", "definitions": "Q is the mass-weighted distance along the straight line from the higher charge's minimum (x = 0) to the lower's (x = 1). A charge's relaxation energy is its energy at the other's structure above its own minimum. Its phonon energy is from the cell's curvature along Q about that minimum, and its Huang–Rhys factor counts the phonons in its relaxation. A barrier on the curves is the least classical energy at which the two states meet, with the carrier at its band's edge. Tunnelling or a crossing off the line can make a real activation energy far lower, and a repulsive centre's field adds to it. Marcus's is (released − λ)²/4λ, for the mean relaxation energy λ, where the two are within twofold. A capture is inverted if it releases more than the final charge's relaxation energy. Light's energies are vertical ones, between the level and that band's edge. They're given where they lie in the gap and both charges keep the carrier on the defect, and don't show that it glows. A width is at half height, for a Gaussian. It takes one vibration along the line for all those in the cell, and so is narrower than they would give wherever soft and stiff ones both take part. A cross-section is for direct capture by many phonons alone, into one final structure, and is the coefficient over √(3kT/m), with the density-of-states mass. It leaves out capture through excited or hydrogen-like states, other vibrations, Auger capture and light, so a real one can be far larger. The carrier is taken to be in its band, though many oxides trap holes by themselves. A host's atom between the sites, with an empty site beside it, has sometimes just swung aside by about 1 Å, with its bonds whole. A small v is a vacancy.", "notes_with_values_in_HSE06_unless_they_name_another_method": ["Some of these results are doubtful; see the notes after them."], "band_gap_eV": {"HSE06": 3.21, "DD-r²SCAN": 3.69, "HISS": 4.06, "r²SCAN": 2.36}, "level_above_valence_band_eV": {"HSE06": 1.03, "DD-r²SCAN": 1.13, "HISS": 1.25, "r²SCAN": 0.5}, "distance_between_the_minima_u½Å": {"HSE06": 3.01, "DD-r²SCAN": 3.81, "HISS": 3.99, "r²SCAN": 3.3}, "longest_move_of_an_atom_Å": {"HSE06": 0.18, "DD-r²SCAN": 0.26, "HISS": 0.28, "r²SCAN": 0.21}, "part_of_each_relaxation_energy_from_ions_beyond_the_cell_eV": 0.14, "states": [{"charge": 4, "net_spin_μB": 0, "structure_in_HSE06": "One Mo lies between the sites, with 5 N at 1.73 to 2.25 Å and 5 Ga at 2.45 to 2.63 Å. Of the host's other atoms, these have drawn together: Ga–Ga from 3.18 to 2.59 Å and N–Ga from 3.23 to 2.12 Å. Of the host's other atoms, these have drawn apart: N–Ga from 1.95 to 3.07 Å.", "relaxation_energy_eV": {"HSE06": 0.9, "DD-r²SCAN": 1.17, "HISS": 1.31, "r²SCAN": 0.89}, "phonon_energy_meV": {"HSE06": 28, "DD-r²SCAN": 27, "HISS": 28, "r²SCAN": 26}, "Huang_Rhys_factor": {"HSE06": 29.0, "DD-r²SCAN": 39.0, "HISS": 43.0, "r²SCAN": 30.0}}, {"charge": 3, "net_spin_μB": 1, "structure_in_HSE06": "One Mo lies between the sites, with 6 N at 1.89 to 2.63 Å and 5 Ga at 2.39 to 2.66 Å. Of the host's other atoms, these have drawn together: Ga–Ga from 3.18 to 2.62 Å and N–Ga from 3.23 to 2.20 Å. Of the host's other atoms, these have drawn apart: N–Ga from 1.95 to 3.02 Å.", "relaxation_energy_eV": {"HSE06": 0.99, "DD-r²SCAN": 1.07, "HISS": 1.16, "r²SCAN": 0.9}, "phonon_energy_meV": {"HSE06": 27, "DD-r²SCAN": 24, "HISS": 24, "r²SCAN": 24}, "Huang_Rhys_factor": {"HSE06": 33.0, "DD-r²SCAN": 40.0, "HISS": 44.0, "r²SCAN": 33.0}}], "electron_capture": {"reaction": "Mo_i(+4) + e⁻ → Mo_i(+3)", "centre": "attractive", "energy_released_eV": {"HSE06": 2.19, "DD-r²SCAN": 2.56, "HISS": 2.8, "r²SCAN": 1.87}, "barrier_rests_on_an_extended_curve_in": "HSE06, DD-r²SCAN, HISS and r²SCAN", "Marcus's_barrier_eV": {"HSE06": 0.4, "DD-r²SCAN": 0.46, "HISS": 0.5, "r²SCAN": 0.26}, "emitted_light_eV": {"HSE06": 1.19, "DD-r²SCAN": 1.49, "HISS": 1.65, "r²SCAN": 0.97}, "its_width_at_0_K_eV": {"HSE06": 0.45, "DD-r²SCAN": 0.44, "HISS": 0.46, "r²SCAN": 0.4}, "absorbed_light_that_frees_the_carrier_eV": {"HSE06": 3.09}, "doubts_on_the_cross_section": "An attractive centre often captures much faster through its hydrogen-like states.", "direct_multiphonon_cross_section_at_300_K_cm²": {"HSE06": 1.5e-18, "DD-r²SCAN": 1e-20, "HISS": 1.4e-21, "r²SCAN": 1.2e-17}, "its_range_among_the_hybrids_in_decades": 3.0, "in_HSE06": {"coupling_eV_per_u½Å": 0.0086, "coupling_taken_at": "Mo_i(+3)", "Sommerfeld_factor_at_300_K": 29.0, "coefficient_at_300_K_cm³_per_s": 4e-11, "cross_section_cm²": {"150 K": 2.7e-19, "450 K": 7.3e-18}, "its_activation_energy_near_300_K_eV": 0.09}}, "hole_capture": {"reaction": "Mo_i(+3) + h⁺ → Mo_i(+4)", "centre": "repulsive", "energy_released_eV": {"HSE06": 1.03, "DD-r²SCAN": 1.13, "HISS": 1.25, "r²SCAN": 0.5}, "barrier_on_the_curves_eV": {"HSE06": 0.0, "DD-r²SCAN": 0.0, "HISS": 0.0, "r²SCAN": 0.05}, "Marcus's_barrier_eV": {"HSE06": 0.0, "DD-r²SCAN": 0.0, "HISS": 0.0, "r²SCAN": 0.04}, "emitted_light_eV": {"HSE06": 0.12}, "absorbed_light_that_frees_the_carrier_eV": {"HSE06": 2.02, "DD-r²SCAN": 2.2, "HISS": 2.41, "r²SCAN": 1.4}, "doubts_on_the_cross_section": "A point charge overstates the repulsion of so heavy or weakly screened a carrier.", "direct_multiphonon_cross_section_at_300_K_cm²": {"HSE06": 1.7e-21, "DD-r²SCAN": 2.5e-21, "HISS": 2.5e-21, "r²SCAN": 2.9e-22}, "its_range_among_the_hybrids_in_decades": 0.2, "in_HSE06": {"coupling_eV_per_u½Å": 0.0066, "coupling_taken_at": "Mo_i(+4)", "Sommerfeld_factor_at_300_K": 1.5e-06, "coefficient_at_300_K_cm³_per_s": 1.7e-14, "cross_section_cm²": {"150 K": 3.1e-23, "450 K": 1e-20}, "its_activation_energy_near_300_K_eV": 0.13}}, "agreement_between_methods": {"the_level_lies": {"in the gap's lower half": "HSE06, DD-r²SCAN, HISS and r²SCAN"}, "the_lower_barrier_on_the_curves_is": {"the hole's": "HSE06, DD-r²SCAN, HISS and r²SCAN"}, "the_electron's_capture_is": {"inverted": "HSE06, DD-r²SCAN, HISS and r²SCAN"}, "the_hole's_capture_is": {"inverted": "HSE06", "not inverted": "DD-r²SCAN, HISS and r²SCAN"}, "range_of_λ_among_the_hybrids_as_percent_of_its_mean": 26}, "atoms_in_HSE06": {"orbital_that_takes_the_carrier": "By Löwdin's projections at x = 0.5 and one k-point, which can make like atoms differ, it has 61% on Mo1 (mostly d), 14% on N1 (mostly p) and 5% on N2 (mostly p), and 2% on the half of the atoms that is furthest from the defect.", "bonds_and_near_distances_that_change_most_Å_from_+4_to_+3": ["N6–Mo1 2.861 → 2.633", "N1–Ga4 2.213 → 2.007", "N1–Mo1 1.734 → 1.885", "Ga3–N1 2.211 → 2.092", "N2–Ga5 2.130 → 2.017", "Mo1–Ga2 2.619 → 2.509"], "columns": "atom | place at x = 0, in Å from the defect's middle | move to x = 1, in Å | moments at x = 0 and 1, in μB | Bader charges likewise", "nearest_atoms": ["Mo1 | 0.00 0.00 0.00 | -0.12 0.06 -0.11 | 0.00 0.69 | 1.63 1.40", "N1 | 1.14 -0.66 1.13 | -0.02 0.08 0.03 | 0.00 0.08 | -1.32 -1.51", "N2 | -0.42 1.97 0.88 | 0.01 0.09 0.06 | 0.00 0.04 | -1.64 -1.67", "N3 | -1.93 -0.62 0.88 | -0.04 -0.01 0.00 | 0.00 0.00 | -1.64 -1.66", "N4 | -0.49 -1.52 -1.58 | -0.04 -0.09 -0.07 | 0.00 0.03 | -1.65 -1.66", "N5 | 1.07 1.19 -1.58 | 0.00 0.03 -0.03 | 0.00 0.00 | -1.65 -1.66", "Ga1 | 1.30 -0.75 -1.94 | -0.01 -0.03 0.08 | 0.00 0.01 | 1.60 1.56", "Ga2 | -0.53 2.30 -1.13 | 0.02 0.04 0.06 | 0.00 0.02 | 1.66 1.65", "Ga3 | -0.63 -1.81 1.79 | 0.12 0.07 -0.04 | 0.00 0.01 | 1.63 1.64", "Ga4 | 1.26 1.45 1.80 | 0.00 -0.12 -0.01 | 0.00 0.02 | 1.63 1.66", "N6 | -2.04 1.18 -1.62 | 0.04 -0.02 0.03 | 0.00 0.01 | -1.68 -1.67", "Ga5 | -0.44 3.98 1.59 | 0.01 -0.02 0.02 | 0.00 0.01 | 1.69 1.70"]}, "curves_in_HSE06": {"columns": "x | Q in u½Å | the cell's energy in eV above its own minimum, of Mo_i(+4) | of Mo_i(+3). Brackets mark a point that the curve leaves out, as one charge's electrons are changing their state there or before it, and a dash one that wasn't obtained.", "points": ["-1.60 | -4.81 | 2.620 | –", "-1.21 | -3.63 | 1.419 | –", "-0.82 | -2.45 | 0.618 | –", "-0.42 | -1.25 | 0.153 | (1.543)", "0.00 | 0.00 | 0.000 | 0.850", "0.25 | 0.75 | 0.051 | 0.478", "0.50 | 1.50 | 0.200 | 0.211", "0.75 | 2.26 | 0.438 | 0.052", "1.00 | 3.01 | 0.761 | 0.000", "1.41 | 4.24 | 1.460 | 0.135", "1.86 | 5.59 | 2.458 | 0.619", "2.27 | 6.82 | (3.585) | 1.427", "2.67 | 8.03 | – | 2.639"]}, "host_crystal": {"primitive_cell_Å": ["3.1839 0.0000 0.0000", "-1.5920 2.7574 0.0000", "0.0000 0.0000 5.1846"], "supercell_matrix": [[3, -1, 1], [-2, -3, 2], [1, -2, -2]], "nearest_image_Å": 12.6, "means_over_directions_in_r²SCAN": {"optical_permittivity": 5.43, "static_permittivity": 9.95, "mean_longitudinal_optical_phonon_meV": 91}, "masses_of_one_band_and_valley_in_HSE06": {"electron": {"density_of_states": 0.2, "harmonic_mean": 0.2}, "hole": {"density_of_states": 1.4, "harmonic_mean": 0.51}}}, "notes_on_the_results": {"notes_with_values_in_HSE06_unless_they_name_another_method": ["At the other charge's structure Mo_i(+4) has a lower electronic state than the one whose values are given: by 0.34 eV in DD-r²SCAN (net spin 2 μB), 0.37 eV in HISS (net spin 2 μB) and 0.12 eV in r²SCAN (net spin 2 μB).", "This Mo_i(+3) lies 0.37 eV above the lowest that was found at that charge, which has a net spin of 3 μB against this one's 1. The level between the two charges' lowest states is at 0.65 eV from the valence band's edge.", "At its own structure Mo_i(+3) has a lower electronic state than the one whose values are given: by 0.35 eV in DD-r²SCAN (net spin 3 μB), 0.38 eV in HISS (net spin 3 μB) and 0.08 eV in r²SCAN (net spin 3 μB).", "One carrier changes the net spin by only 1 μB, so no single capture joins the two charges' lowest states.", "In HISS the charge correction of Mo_i(+4) is large or fits poorly, so the level is less sure."]}, "run_times": ["HSE06 relaxation and search for lower electronic states in our DFT code, 4 runs (157 atoms): 22 to 67 s each on one H100.", "HSE06 in our DFT code: both charges' relaxations, the points of both curves, and the searches for lower electronic states (157 atoms): 306 s on one H100.", "HSE06 relaxation of the perfect supercell, and band edges in the primitive cell, in our DFT code (156 atoms): 19 s on one H200.", "HSE06 electron–phonon couplings with the band edges in our DFT code (157 atoms): 150 s on one H100.", "DD-r²SCAN in our DFT code: both charges' relaxations, the points of both curves, and the searches for lower electronic states (157 atoms): 345 s on one H100.", "DD-r²SCAN relaxation of the perfect supercell, and band edges in the primitive cell, in our DFT code (156 atoms): 17 s on one H200.", "HISS in our DFT code: both charges' relaxations, the points of both curves, and the searches for lower electronic states (157 atoms): 514 s on one H100.", "HISS relaxation of the perfect supercell, and band edges in the primitive cell, in our DFT code (156 atoms): 28 s on one H200.", "r²SCAN in our DFT code: both charges' relaxations, the points of both curves, and the searches for lower electronic states (157 atoms): 1,670 s on 32 vCPUs (Intel Xeon).", "r²SCAN relaxation of the perfect supercell, and band edges in the primitive cell, in our DFT code (156 atoms): 12 s on one H200."]}